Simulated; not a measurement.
{"formula": "C14H12CdN6O6", "space_group": "P2_1/c", "property": "relaxed structure and formation energy", "method": {"name": "r²SCAN+rVV10", "program": "dft", "known_error": "On molecular and organic crystals with hydrogen in our tests, none with a Hubbard U, it put 14 formation energies 0.1 eV per atom below their measured enthalpies, and made volumes 5% too small, on average. Its competing phases and elements may have used any of our builds. Put on one zero, their energies agreed within 0.13 meV per atom in nine of ten, but about one magnetic run in fifty ended in another state."}, "notes": ["The hull is built from a list of measured and predicted phases of these elements, in the same method. Most of those were relaxed by a learned potential and then loosely by DFT, which in a few left the potential's cell as it was.", "The formation energy leaves out zero-point energy, which matters with so much hydrogen, and in our tests those of compounds rich in N–H bonds lay 0.06 to 0.19 eV per atom below their measured enthalpies.", "The cohesive energy is relative to free atoms, and not to free molecules.", "An organic compound can lie far above the hull and still keep, since its bonds change only over high barriers.", "The groups are judged by their atoms' distances, and leave out bonds to metals.", "A label such as C1 counts that element's sites, in the structure's order.", "The formation energy is relative to hcp Cd, graphite, O₂ molecules, N₂ molecules and H₂ molecules.", "Our list of phases has no other structure of this formula, so none was compared.", "In a crystal of molecules, the gap in r²SCAN+rVV10 was typically 35 to 45% narrower than by G₀W₀ in our tests."], "values": {"formation_energy_eV_per_atom": -0.346, "energy_above_hull_meV_per_atom": 206, "cohesive_energy_eV_per_atom": 5.04, "band_gap_eV": 2.36, "gap_is_direct": true, "least_direct_gap_eV": 2.36, "density_g_per_cm3": 2.16, "volume_Å3_per_atom": 9.34, "magnetic_order": "none", "covalent_groups_of_non_metals_per_formula_unit": {"C7H4N3O2": 2, "H2O": 2}, "dimensions_of_bonding": 0, "is_polar": false, "nearest_neighbours_Å": {"O–H": 0.98, "N–H": 1.03, "C–H": 1.08, "C–O": 1.24, "C–N": 1.31, "C–C": 1.38, "Cd–O": 2.28}, "neighbours": {"Cd": "4 O (2 at 2.28 and 2 at 2.33 Å) and 2 N at 2.30 Å [CdO₄N₂ octahedron, angles 75 to 105°]", "C1 and C7": "1 O at 1.24 to 1.30 Å, 1 N at 1.31 to 1.35 Å and 1 C at 1.45 to 1.46 Å", "C2": "1 H at 1.08 Å, 1 N at 1.33 Å and 1 C at 1.40 Å (N–C–C 123°)", "C3": "1 N at 1.35 Å and 2 C at 1.40 and 1.46 Å", "C4 and C6": "1 H at 1.08 Å and 2 C at 1.38 to 1.40 Å (C–C–C 119°)", "C5": "3 C (2 at 1.40 and 1 at 1.45 Å)", "O1": "2 H at 0.98 and 0.99 Å (109° apart) and 1 Cd at 2.33 Å", "O2": "1 C at 1.30 Å and 1 Cd at 2.28 Å (C–O–Cd 114°)", "O3": "1 C at 1.24 Å", "N1": "2 C at 1.33 and 1.35 Å (119° apart) and 1 Cd at 2.30 Å", "N2": "1 C at 1.31 Å and 1 N at 1.36 Å (C–N–N 118°)", "N3": "1 H at 1.03 Å, 1 C at 1.35 Å and 1 N at 1.36 Å (C–N–N 128°)", "H1": "1 O at 0.99 Å, facing 1 O at 1.71 Å (O–H···O 173°)", "H2": "1 O at 0.98 Å, facing 1 O at 1.78 Å (O–H···O 161°)", "H3, H4 and H6": "1 C at 1.08 Å", "H5": "1 N at 1.03 Å, facing 1 O at 1.79 Å (N–H···O 169°)"}, "lowest_mixture_of_other_formulas": [{"formula": "NH4CH2O2N", "space_group": "Ibam", "share_of_atoms": 0.423, "formation_energy_eV_per_atom": -0.731, "structure_is_from": "the Materials Project"}, {"formula": "C", "share_of_atoms": 0.256}, {"formula": "C3H6N6", "space_group": "P2_1/c", "share_of_atoms": 0.192, "formation_energy_eV_per_atom": -0.23}, {"formula": "CdCO3", "space_group": "R-3c", "share_of_atoms": 0.128, "formation_energy_eV_per_atom": -1.547, "structure_is_from": "the Materials Project"}], "energy_above_that_mixture_meV_per_atom": 206}, "structure": {"cell": {"a": 13.205, "b": 5.244, "c": 10.673, "beta": 99.74}, "sites": [["Cd", "2a", 0, 0, 0], ["C", "4e", 0.1972, 0.2441, 0.9445], ["C", "4e", 0.2026, 0.7019, 0.1588], ["C", "4e", 0.235, 0.0443, 0.0363], ["C", "4e", 0.3071, 0.6607, 0.2015], ["C", "4e", 0.3407, 0.0205, 0.0782], ["C", "4e", 0.3771, 0.677, 0.6613], ["C", "4e", 0.4096, 0.2085, 0.0381], ["O", "4e", -0.0142, 0.225, 0.6671], ["O", "4e", 0.0989, 0.231, 0.404], ["O", "4e", 0.4973, 0.7231, 0.4165], ["N", "4e", 0.1672, 0.6126, 0.5784], ["N", "4e", 0.2615, 0.1011, 0.4019], ["N", "4e", 0.3637, 0.1262, 0.4486], ["H", "4e", 0.0493, 0.5608, 0.8546], ["H", "4e", 0.0339, 0.2074, 0.747], ["H", "4e", 0.1452, 0.5825, 0.1913], ["H", "4e", 0.332, 0.5066, 0.2671], ["H", "4e", 0.4091, -0.02, 0.4248], ["H", "4e", 0.4589, 0.6976, 0.6939]], "relaxed_in": "r²SCAN+rVV10", "before_relaxation": {"source": "a measured one from the Crystallography Open Database", "space_group": "P2_1/c", "cell": {"a": 13.216, "b": 5.31, "c": 10.982, "beta": 100.69}, "sites": [["Cd", "2a", 0, 0, 0], ["C", "4e", 0.1954, 0.2385, 0.9419], ["C", "4e", 0.2046, 0.7113, 0.1573], ["C", "4e", 0.2354, 0.0456, 0.0343], ["C", "4e", 0.3101, 0.6759, 0.2013], ["C", "4e", 0.3408, 0.0264, 0.0778], ["C", "4e", 0.3792, 0.6641, 0.6614], ["C", "4e", 0.4088, 0.2131, 0.0373], ["O", "4e", 0.0017, 0.2047, 0.6563], ["O", "4e", 0.096, 0.2453, 0.3995], ["O", "4e", 0.4977, 0.7283, 0.4178], ["N", "4e", 0.1674, 0.61, 0.5762], ["N", "4e", 0.2575, 0.1063, 0.4003], ["N", "4e", 0.3616, 0.1271, 0.4493], ["H", "4e", 0.03, 0.57, 0.857], ["H", "4e", 0.032, 0.206, 0.729], ["H", "4e", 0.1583, 0.6049, 0.1862], ["H", "4e", 0.3331, 0.5463, 0.2565], ["H", "4e", 0.4014, 0.0247, 0.4198], ["H", "4e", 0.4496, 0.6824, 0.6895]]}}, "measured": ["Measured at an unlisted temperature: a = 13.216 Å, b = 5.310 Å, c = 10.982 Å and β = 100.69° (Jin et al., Dalton transactions, 2013; COD 7022959). The relaxed volume is 3.8% smaller. In the measured cell, the relaxed fractional coordinates put every atom within 0.29 Å of its measured place."], "notes_on_the_results": {"notes": ["DFT reaches this structure both by itself and after a learned potential has taken the relaxation's first steps. No distortion of lower symmetry was looked for, except any that an order of spins or orbitals brings, so the crystal may be unstable against one.", "The strongest bonds, judged by their lengths, form separate CdC₁₄O₆N₆H₁₂ groups, and the shortest contact between those is O–H at 1.71 Å. Between atoms other than H it is O–O at 2.69 Å.", "No moments survive from a start with parallel spins.", "The band gap is direct, at a point near k = (0, 0.43, 0). The valence bands are as high at the zone-boundary point k = (0, 0.5, 0.5), to within 0.01 eV. The conduction bands are as low at the zone-boundary point k = (0.5, 0.5, −0.5), to within 0.01 eV. Here k is in the reciprocal axes of the conventional cell."]}, "run_times": {"relaxation_and_ground_state": ["The learned potential PET-MAD, first guess at the structure, which DFT may not use (78 atoms): 53 s on 4 vCPUs (AMD EPYC).", "r²SCAN+rVV10 single point, 2 runs (78 atoms, spin-polarised): 14 s (12 k-points) and 20 s (16 k-points) on 16 vCPUs (Intel Xeon).", "r²SCAN+rVV10 relaxation, 5 runs (78 atoms): from 14 s (16 k-points, 2 steps) to 43 s (12 k-points, 14 steps) on 16 vCPUs (Intel Xeon), summing to 2.1 min.", "r²SCAN+rVV10 single point with band energies, 3 runs (78 atoms, 16 k-points): from 9 s (bands at 8 k-points) to 31 s (bands at 47 k-points) on 16 vCPUs (Intel Xeon), summing to 61 s.", "Together these used 63 vCPU-minutes."]}}